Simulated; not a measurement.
{"formula": "Y2IrPd", "space_group": "Fm-3m", "property": "plasma frequency and Fermi velocity", "method": {"name": "r²SCAN", "program": "The DFT code and BoltzTraP2 26.3.1", "known_error": "In our tests on 28 metals, its plasma frequencies missed the measured ones by 13% in the median and were mostly too high, most of all in the magnets Fe and FeSn, at 1.7 and 2.6 times the measured."}, "notes": ["BoltzTraP2 interpolated the bands from 220 irreducible k-points. The sums over the Fermi surface are at 300 K, without spin–orbit coupling. The plasma frequency is Drude's, unscreened. All electrons are taken to have one mean free path λ, which isn't calculated. Correlations that make electrons heavier are left out."], "structure": {"cell": {"a": 6.902}, "sites": [["Y", "8c", 0.25, 0.25, 0.25], ["Ir", "4a", 0, 0, 0], ["Pd", "4b", 0.5, 0.5, 0.5]], "relaxed_in": "r²SCAN", "starting_structure": "a calculated one from the Materials Project"}, "values": {"plasma_frequency_eV": 5.58, "rms_fermi_velocity_1e5_m_per_s": 7.3, "resistivity_times_mean_free_path_1e-16_ohm_m2": 11.7}, "ground_state": {"method": "r²SCAN", "program": "dft", "energy_above_hull_meV_per_atom": 0, "magnetic_order": "none"}, "notes_on_the_results": {"notes": ["On their own k-mesh, these sums have 0.46 states per eV and atom at the Fermi level."]}, "run_times": {"this_property": ["r²SCAN single point with band energies, 5 runs (4 atoms, 8×8×8 k-mesh): from 7 s (bands at 45 k-points) to 12 s (bands at 320 k-points) on 4 vCPUs (AMD EPYC), summing to 46 s.", "BoltzTraP2, band interpolation and Boltzmann transport, 3 runs (4 atoms, 2 bands): from 6 s (45 irreducible k-points) to 8 s (220 irreducible k-points) on 4 vCPUs (AMD EPYC), summing to 20 s.", "Together these used 4.4 vCPU-minutes."]}}